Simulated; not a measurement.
{"series": "H on Te's site in different crystals", "what_changes": "the host, in order of its band gap", "about": "These values are gathered from the members' own records, and the series may have further members that aren't given here. A pair of members is compared in the methods that have both. The methods disagree on it if two put it in opposite orders, each by more than any stated margin, and it's otherwise too close to tell if one is within that margin. Signs are counted likewise. A percentage is null where the mean size is within the margin. Agreement between methods doesn't show that they're right.", "quantities": [{"quantity": "the donor level, at which it stops being positive, in eV below the conduction-band bottom", "methods_and_checks": ["Each member is one guest atom in a supercell at one k-point, corrected for the cell's size, and usually by a larger cell in r²SCAN, which in narrow gaps has four. With VASP its structures were searched for in PBEsol and relaxed in r²SCAN, with rVV10 where that is named. The hybrids HSE06 and DD-RSH-CAM, in our DFT code, start mainly from those and from each other's, and r²SCAN's levels are set against HSE06's band edges, so the three aren't independent. Spin–orbit coupling is left out. Where an element has several sites, members may be on different ones. A value that isn't settled is left out, and the members' own records have further doubts. On 104 measured levels r²SCAN was 14% of the gap off on average, which passed our mark. It missed on 3d metals on a site and in Ge. On 105 measured levels HSE06 was 13% of the gap off on average, which passed our mark. It missed on 3d metals on a site, on interstitials and in Ge. On 98 measured levels DD-RSH-CAM was 16% of the gap off on average, which passed our mark. It missed on 3d metals on a site, on interstitials, in Ge, on single acceptors, on interstitial hydrogen and on 3d metals. The tests of the method as it's run here weren't blind: the calculation, and our rules for which values count, were refined after results on those cases had been seen, though nothing was fitted to them. In earlier blind tests against measurement, all three passed our mark on hydrogen and missed it on single donors, and r²SCAN passed it on 3d metals and missed it on single acceptors. A level in the gap is never negative, so the tally of signs says nothing here."], "members": [{"member": "Sb2Te3 (R-3m)", "note": "It is (+1/−1) in r²SCAN+rVV10. It isn't settled in HSE06 and DD-RSH-CAM.", "r²SCAN+rVV10": 0.21}, {"member": "Te (P3_121)", "note": "It is (+1/−1) in each method.", "r²SCAN+rVV10": 0.47, "HSE06": 0.45, "DD-RSH-CAM": 0.37}, {"member": "BiSbTe3 (P2/m)", "note": "It is (+1/−1) in r²SCAN+rVV10. It isn't settled in HSE06 and DD-RSH-CAM.", "r²SCAN+rVV10": 0.21}, {"member": "GeTe (R3m)", "note": "It is (+1/−1) in r²SCAN+rVV10 and HSE06. A spread carrier makes it less sure in HSE06. None is counted, though there may be one, in DD-RSH-CAM.", "r²SCAN+rVV10": 0.66, "HSE06": 0.7}, {"member": "As2Te3 (C2/m)", "note": "It is (+1/−1) in each method.", "r²SCAN+rVV10": 0.17, "HSE06": 0.08, "DD-RSH-CAM": 0.05}, {"member": "Bi3SbTe6 (R-3m)", "note": "It is (+1/−3) in r²SCAN+rVV10. It isn't settled in HSE06 and DD-RSH-CAM.", "r²SCAN+rVV10": 0.28}, {"member": "Bi2Te3 (R-3m)", "note": "It is (+1/−3) in each method.", "r²SCAN+rVV10": 0.26, "HSE06": 0.24, "DD-RSH-CAM": 0.2}, {"member": "MoTe2 (P6_3/mmc)", "r²SCAN+rVV10": 0.71, "HSE06": 0.93, "DD-RSH-CAM": 0.89}, {"member": "CdTe (F-43m)", "note": "It is (+1/−1) in each method.", "r²SCAN+rVV10": 0.36, "HSE06": 0.19, "DD-RSH-CAM": 0.42}, {"member": "ZnTe (F-43m)", "note": "It is (+1/−1) in each method.", "r²SCAN+rVV10": 1.02, "HSE06": 0.9, "DD-RSH-CAM": 1.17}, {"member": "Mg3CdTe4 (P-43m)", "note": "It is (+1/−1) in each method.", "r²SCAN+rVV10": 0.89, "HSE06": 0.82, "DD-RSH-CAM": 1.08}], "agreement": {"margin": 0.05, "all methods": {"on_each_member's_sign": {"agree": 7, "disagree": 0, "too_close_to_tell": 1}, "on_each_pair's_order": {"agree": 23, "disagree": 1, "too_close_to_tell": 4}}, "HSE06 against r²SCAN+rVV10": {"on_each_member's_sign": {"agree": 8, "disagree": 0}, "on_each_pair's_order": {"agree": 24, "disagree": 1, "too_close_to_tell": 3}, "mean_difference": -0.0288, "mean_absolute_difference_as_percent_of_the_mean_size": 16.5, "mean_absolute_difference_in_changes_between_members_as_percent_of_their_mean_size": 36.7}, "DD-RSH-CAM against r²SCAN+rVV10": {"on_each_member's_sign": {"agree": 6, "disagree": 0, "too_close_to_tell": 1}, "on_each_pair's_order": {"agree": 20, "disagree": 0, "too_close_to_tell": 1}, "mean_difference": 0.0429, "mean_absolute_difference_as_percent_of_the_mean_size": 22.2, "mean_absolute_difference_in_changes_between_members_as_percent_of_their_mean_size": 40.9}}}, {"quantity": "the acceptor level, at which it turns negative, in eV above the valence-band top", "methods_and_checks": ["Each member is one guest atom in a supercell at one k-point, corrected for the cell's size, and usually by a larger cell in r²SCAN, which in narrow gaps has four. With VASP its structures were searched for in PBEsol and relaxed in r²SCAN, with rVV10 where that is named. The hybrids HSE06 and DD-RSH-CAM, in our DFT code, start mainly from those and from each other's, and r²SCAN's levels are set against HSE06's band edges, so the three aren't independent. Spin–orbit coupling is left out. Where an element has several sites, members may be on different ones. A value that isn't settled is left out, and the members' own records have further doubts. On 104 measured levels r²SCAN was 14% of the gap off on average, which passed our mark. It missed on 3d metals on a site and in Ge. On 105 measured levels HSE06 was 13% of the gap off on average, which passed our mark. It missed on 3d metals on a site, on interstitials and in Ge. On 98 measured levels DD-RSH-CAM was 16% of the gap off on average, which passed our mark. It missed on 3d metals on a site, on interstitials, in Ge, on single acceptors, on interstitial hydrogen and on 3d metals. The tests of the method as it's run here weren't blind: the calculation, and our rules for which values count, were refined after results on those cases had been seen, though nothing was fitted to them. In earlier blind tests against measurement, all three passed our mark on hydrogen and missed it on single donors, and r²SCAN passed it on 3d metals and missed it on single acceptors. A level in the gap is never negative, so the tally of signs says nothing here."], "members": [{"member": "Sb2Te3 (R-3m)", "note": "It is (+1/−1) in r²SCAN+rVV10. It isn't settled in HSE06 and DD-RSH-CAM.", "r²SCAN+rVV10": 0.22}, {"member": "Te (P3_121)", "note": "It is (+1/−1) in each method.", "r²SCAN+rVV10": 0.14, "HSE06": 0.16, "DD-RSH-CAM": 0.05}, {"member": "BiSbTe3 (P2/m)", "note": "It is (+1/−1) in r²SCAN+rVV10. It isn't settled in HSE06 and DD-RSH-CAM.", "r²SCAN+rVV10": 0.4}, {"member": "GeTe (R3m)", "note": "It is (+1/−1) in r²SCAN+rVV10 and HSE06. A hydrogen-like model gives it in DD-RSH-CAM. A spread carrier makes it less sure in HSE06.", "r²SCAN+rVV10": 0.06, "HSE06": 0.02, "DD-RSH-CAM": 0.0}, {"member": "As2Te3 (C2/m)", "note": "It is (+1/−1) in each method.", "r²SCAN+rVV10": 0.59, "HSE06": 0.65, "DD-RSH-CAM": 0.56}, {"member": "Bi3SbTe6 (R-3m)", "note": "It is (+1/−3) in r²SCAN+rVV10. It isn't settled in HSE06 and DD-RSH-CAM.", "r²SCAN+rVV10": 0.41}, {"member": "Bi2Te3 (R-3m)", "note": "It is (+1/−3) in each method.", "r²SCAN+rVV10": 0.58, "HSE06": 0.62, "DD-RSH-CAM": 0.49}, {"member": "MoTe2 (P6_3/mmc)", "r²SCAN+rVV10": 0.84, "HSE06": 0.66, "DD-RSH-CAM": 0.62}, {"member": "CdTe (F-43m)", "note": "It is (+1/−1) in each method.", "r²SCAN+rVV10": 1.21, "HSE06": 1.38, "DD-RSH-CAM": 1.54}, {"member": "ZnTe (F-43m)", "note": "It is (+1/−1) in each method.", "r²SCAN+rVV10": 1.3, "HSE06": 1.43, "DD-RSH-CAM": 1.63}, {"member": "Mg3CdTe4 (P-43m)", "note": "It is (+1/−1) in each method.", "r²SCAN+rVV10": 1.86, "HSE06": 1.94, "DD-RSH-CAM": 2.28}], "agreement": {"margin": 0.05, "all methods": {"on_each_member's_sign": {"agree": 6, "disagree": 0, "too_close_to_tell": 2}, "on_each_pair's_order": {"agree": 23, "disagree": 0, "too_close_to_tell": 5}}, "HSE06 against r²SCAN+rVV10": {"on_each_member's_sign": {"agree": 7, "disagree": 0, "too_close_to_tell": 1}, "on_each_pair's_order": {"agree": 24, "disagree": 0, "too_close_to_tell": 4}, "mean_difference": 0.035, "mean_absolute_difference_as_percent_of_the_mean_size": 10.9, "mean_absolute_difference_in_changes_between_members_as_percent_of_their_mean_size": 17.0}, "DD-RSH-CAM against r²SCAN+rVV10": {"on_each_member's_sign": {"agree": 6, "disagree": 0, "too_close_to_tell": 2}, "on_each_pair's_order": {"agree": 26, "disagree": 0, "too_close_to_tell": 2}, "mean_difference": 0.0737, "mean_absolute_difference_as_percent_of_the_mean_size": 23.9, "mean_absolute_difference_in_changes_between_members_as_percent_of_their_mean_size": 38.3}}}, {"quantity": "formation energy from the elements at 0 K, with the Fermi level in mid-gap, in eV", "methods_and_checks": ["The guest comes from its element at 0 K, and any atom that it replaces returns to its own, so no compound limits their chemical potentials. The Fermi level is in the middle of HSE06's gap, and each method has its own lowest charge there. The elements have r²SCAN's structures and magnetic orders in each method, but for weak moments and moves worth under 0.05 eV, and any change that r²SCAN found in a larger supercell is added in each. Unless it's noted otherwise, the r²SCAN and rev-vdW-DF2 values are VASP's, shifted by our DFT code's difference from it on single points in r²SCAN. The HSE06 value comes from the same code and supercells as its levels, with no dispersion forces. The rev-vdW-DF2 value comes from single points in VASP on r²SCAN's structures and spins, at each charge within 0.5 eV of the lowest in r²SCAN. HSE06's and rev-vdW-DF2's formation energies haven't been checked against measurements."], "members": [{"member": "Sb2Te3 (R-3m)", "note": "The charge in mid-gap is +1 in r²SCAN+rVV10, −1 in rev-vdW-DF2.", "r²SCAN+rVV10": 1.66, "rev-vdW-DF2": 1.64}, {"member": "Te (P3_121)", "r²SCAN+rVV10": 1.04, "HSE06": 0.88, "rev-vdW-DF2": 1.16}, {"member": "BiSbTe3 (P2/m)", "r²SCAN+rVV10": 1.7, "rev-vdW-DF2": 1.68}, {"member": "As2Te3 (C2/m)", "r²SCAN+rVV10": 0.9, "HSE06": 0.54, "rev-vdW-DF2": 0.99}, {"member": "Bi3SbTe6 (R-3m)", "r²SCAN+rVV10": 1.9, "rev-vdW-DF2": 1.84}, {"member": "Bi2Te3 (R-3m)", "r²SCAN+rVV10": 1.82, "HSE06": 1.58, "rev-vdW-DF2": 1.78}, {"member": "MoTe2 (P6_3/mmc)", "r²SCAN+rVV10": 2.18, "HSE06": 2.11, "rev-vdW-DF2": 2.27}, {"member": "CdTe (F-43m)", "r²SCAN+rVV10": 2.51, "HSE06": 2.35, "rev-vdW-DF2": 2.19}, {"member": "ZnTe (F-43m)", "r²SCAN+rVV10": 3.23, "HSE06": 2.99, "rev-vdW-DF2": 2.86}, {"member": "Mg3CdTe4 (P-43m)", "r²SCAN+rVV10": 2.81, "HSE06": 2.71, "rev-vdW-DF2": 2.45}], "agreement": {"margin": 0.1, "all methods": {"on_each_member's_sign": {"agree": 10, "disagree": 0}, "on_each_pair's_order": {"agree": 41, "disagree": 0, "too_close_to_tell": 4}}, "rev-vdW-DF2 against r²SCAN+rVV10": {"on_each_member's_sign": {"agree": 10, "disagree": 0}, "on_each_pair's_order": {"agree": 41, "disagree": 0, "too_close_to_tell": 4}, "mean_difference": -0.089, "mean_absolute_difference_as_percent_of_the_mean_size": 7.5, "mean_absolute_difference_in_changes_between_members_as_percent_of_their_mean_size": 24.9}, "HSE06 against r²SCAN+rVV10": {"on_each_member's_sign": {"agree": 7, "disagree": 0}, "on_each_pair's_order": {"agree": 21, "disagree": 0}, "mean_difference": -0.19, "mean_absolute_difference_as_percent_of_the_mean_size": 9.2, "mean_absolute_difference_in_changes_between_members_as_percent_of_their_mean_size": 11.0}}}]}